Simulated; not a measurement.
{"formula": "CrTiAsO6", "space_group": "P-31c", "property": "lattice thermal conductivity", "of": {"temperature_K": 600}, "method": {"name": "the phonons' Boltzmann equation with three-phonon, four-phonon and isotope scattering but none by spins, and wave-like tunnelling between branches, on forces from r²SCAN+U", "program": "The DFT code, phono3py 4.13 and FourPhonon 1.3, with our own scripts for the force constants", "known_error": "In our test of r²SCAN near 300 K on 44 crystals that are bonded in three dimensions, it lay typically 13% above single crystals' measured values and 50% above polycrystals', and one in ten was off by a factor of 2. None of those was a metal or a magnet, or held hydrogen."}, "notes": ["The crystal is taken as perfectly ordered, and any mixing of its elements on one kind of site, as in a solid solution, would usually lower the conductivity, and greatly if their masses differ widely.", "The conductivity is a mean over directions, for the perfect lattice as it is at 0 K, whether or not that survives to this temperature.", "The force constants were fitted to the forces in 40 randomly displaced supercells, with Born charges found by perturbation theory with PBEsol+U, on the crystal as relaxed in that, with a U of 2.8 eV on Cr.", "The strongest bonds set the cubic forces' share, which says little of a loosely held atom.", "The carriers' medians are weighted by the heat that each mode carries, and that of the free path needn't be the product of the other two. These medians follow whichever modes still carry the heat, so more scattering can raise them.", "Branches are counted from the lowest at each wavevector.", "The phonons' mesh has 405 wavevectors, and a listed mode's share of the heat is that of all its equivalent wavevectors together. The modes nearest Γ also stand for the longer waves that the mesh misses, so their shares, and those of the lowest frequencies, depend on the mesh.", "Tunnelling between branches is in the conductivity, and is left out of the shares of the heat and of the medians.", "The heat capacity and the diffusivity too are the vibrations' alone.", "Wavevectors q are in the reciprocal axes of the conventional cell.", "The remaining notes are on the crystal's structure and ground state.", "In our tests on oxides, the gap in r²SCAN with a U missed measured ones by 0.5 eV on average, and was about as often too wide as too narrow.", "r²SCAN+U can choose the wrong magnetic order, or give one to a crystal that really has none."], "values": {"conductivity_W_per_m_K": 6.5, "conductivity_by_axis_W_per_m_K": {"a": 6.7, "b": 6.7, "c": 6.1}, "isotopically_pure_conductivity_W_per_m_K": 6.5, "conductivity_in_100_nm_grains_W_per_m_K": 4.9, "conductivity_by_axis_within_one_100_nm_grain_W_per_m_K": {"a": 5.0, "b": 5.0, "c": 4.5}, "frequency_below_which_heat_is_carried_in_100_nm_grains_cm-1": {"50%": 111, "90%": 290}, "percent_of_heat_by_the_lowest_three_branches_in_100_nm_grains": 61, "lattice_thermal_diffusivity_mm2_per_s": 1.7, "isochoric_heat_capacity_MJ_per_m3_K": 3.82, "heat_carriers": {"median_free_path_nm": 26, "median_speed_km_per_s": 4.4, "median_lifetime_ps": 4.6, "percent_of_heat_capacity_that_carries_half_the_heat": 0.55}, "frequency_below_which_heat_is_carried_cm-1": {"50%": 94, "90%": 250}, "percent_of_heat_by_frequency_cm-1": {"0 to 50": 11, "50 to 100": 46, "100 to 150": 17, "150 to 200": 9, "200 to 250": 7, "250 to 300": 3, "300 to 350": 2, "over 350": 5}, "percent_of_heat_by_branch": {"1": 31, "2": 17, "3": 22, "4": 2, "5": 3, "6": 1, "7 to 54": 23}, "modes_that_carry_the_most_heat": [{"branch": 1, "at": "q = (1/9, 0, 1/5)", "equivalent_wavevectors": 12, "frequency_cm-1": 53, "speed_km_per_s": 4.4, "lifetime_ps": 26, "percent_of_heat": 9.3}, {"branch": 3, "at": "q = (1/9, 0, 0)", "equivalent_wavevectors": 6, "frequency_cm-1": 78, "speed_km_per_s": 8.7, "lifetime_ps": 10, "percent_of_heat": 8.7}, {"branch": 1, "at": "q = (1/9, 0, 0)", "equivalent_wavevectors": 6, "frequency_cm-1": 40, "speed_km_per_s": 4.5, "lifetime_ps": 25, "percent_of_heat": 5.7}, {"branch": 3, "at": "q = (1/9, 0, 1/5)", "equivalent_wavevectors": 12, "frequency_cm-1": 98, "speed_km_per_s": 8.0, "lifetime_ps": 4.7, "percent_of_heat": 5.5}, {"branch": 3, "at": "q = (0, 0, 1/5)", "equivalent_wavevectors": 2, "frequency_cm-1": 57, "speed_km_per_s": 7.2, "lifetime_ps": 20, "percent_of_heat": 3.7}, {"branch": 2, "at": "q = (1/9, 0, 1/5)", "equivalent_wavevectors": 12, "frequency_cm-1": 57, "speed_km_per_s": 4.7, "lifetime_ps": 8.7, "percent_of_heat": 3.6}, {"branch": 1, "at": "q = (1/9, 0, 2/5)", "equivalent_wavevectors": 12, "frequency_cm-1": 80, "speed_km_per_s": 4.2, "lifetime_ps": 10, "percent_of_heat": 2.7}, {"branch": 2, "at": "q = (1/9, 0, 0)", "equivalent_wavevectors": 6, "frequency_cm-1": 45, "speed_km_per_s": 5.0, "lifetime_ps": 9.5, "percent_of_heat": 2.6}], "heat_capacity_weighted_anharmonic_linewidth_percent_of_frequency": 3.7, "cubic_forces_at_classical_thermal_displacements_percent_of_harmonic": 17, "four_phonon_percent_of_heat_carrying_phonons_scattering": 6, "tunnelling_percent_of_conductivity": 11}, "structure": {"cell": {"a": 4.88, "c": 8.569}, "sites": [["Cr", "2b", 0, 0, 0], ["Ti", "2c", "1/3", "2/3", 0.25], ["As", "2d", "2/3", "1/3", 0.25], ["O", "12i", 0.0183, 0.3558, 0.6316]], "relaxed_in": "r²SCAN+U (U = 1 eV on Cr and 1.4 eV on Ti)", "starting_structure": "a calculated one from the Alexandria database"}, "ground_state": {"method": "r²SCAN+U", "program": "dft", "energy_above_hull_meV_per_atom": 84, "magnetic_order": "antiferromagnetic"}, "notes_on_the_results": {"notes": ["The forces are those of the antiferromagnetic state that was calculated, at 0 K. Its spins then have less symmetry than the crystal, so the fit averages the force constants over their domains, and misses the harmonic forces by 1.0%. Heat that the spins carry is left out, and so is their scattering of phonons. That scattering would lower the lattice's part, above all where the spins are disordered. In our test at 300 K, MnF₂, MnO and MnTe, and NiO and Fe₂O₃ with a U, came out at 0.7 to 1.4 times their measured conductivities, but Cr₂O₃ at 3.4 times.", "The conductivity would be 6% higher without four-phonon scattering, and unchanged in the relaxation-time approximation.", "Our own correction for the longest sound waves, which phono3py's mesh samples poorly, gives 15% of the conductivity.", "The grains' walls are taken to scatter every phonon. The conductivity in grains includes 0.73 W/(m K) of tunnelling, which was calculated again with the walls' scattering added to the modes' widths. The values by axis within one grain include tunnelling.", "Tunnelling isn't calculated again for the mean values without four-phonon scattering and with one isotope of each element, but is held at 0.73 W/(m K).", "By the fitted force constants, the lowest optical mode at Γ is 127 cm⁻¹, moving the atoms mostly along c, with 49% of its kinetic energy on Ti and 47% on As; and the lowest mode of the waves that double the cell, at A, is 95 cm⁻¹, moving the atoms mostly perpendicular to c, with 33% of its kinetic energy on O, 30% on As, 20% on Ti and 17% on Cr. A mode can be low because its atoms are heavy, so these shares needn't show which atom is held most loosely.", "A separate calculation of its harmonic spectrum, by frozen waves, found no imaginary mode at its own wavevectors."]}, "run_times": {"this_property": ["Drawing of randomly displaced supercells: 4 s on 4 vCPUs (AMD EPYC).", "r²SCAN+U single point, 44 runs (spin-polarised): from 14 s (108 atoms, 3 k-points) to 2.2 min (180 atoms, 4 k-points) on 16 vCPUs, summing to 36 min.", "PBEsol+U single point (36 atoms, 24 k-points, spin-polarised): 17 s on 4 vCPUs (AMD EPYC).", "PBEsol+U single point (36 atoms, 108 k-points, spin-polarised): 39 s on 16 vCPUs (Intel Xeon).", "PBEsol+U relaxation (36 atoms, 24 k-points, spin-polarised, 5 steps): 18 s on 16 vCPUs (Intel Xeon).", "PBEsol+U single point with band energies, 3 runs (36 atoms, 108 k-points, spin-polarised): from 31 s (bands at 66 k-points) to 47 s (bands at 74 k-points) on 16 vCPUs, summing to 2.1 min.", "PBEsol+U DFPT permittivity and Born charges with their ground state (36 atoms, 54 k-points, further k-points of its own for the field's response, spin-polarised): 4.6 min on 16 vCPUs (Intel Xeon).", "phono3py and FourPhonon, phonon Boltzmann transport with three-phonon scattering and randomly sampled four-phonon processes, after a fit of force constants to given forces (18 atoms, 405 three-phonon q-points): 3.5 min on 16 vCPUs (AMD EPYC).", "Together these used 13 vCPU-hours."]}}